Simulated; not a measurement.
{"formula": "CaY3Ru2", "space_group": "P4/mmm", "property": "electric field gradients and quadrupole couplings", "method": {"name": "r²SCAN", "program": "dft", "known_error": "In our tests on 74 crystals, 83 quadrupole couplings of various elements lay typically 10% from the measured ones, and within 25% four times in five, though small ones can be far off."}, "notes": ["The gradients are for atoms at rest. Vzz is the tensor's principal value of largest size. A coupling is the size of eQVzz/h, for the isotope's tabulated quadrupole moment Q (Stone, IAEA, INDC(NDS)-0833, 2021). A site's number counts its element's sites in the structure's order."], "caution": "Some of these results are doubtful; see the notes after them.", "values": {"sites": {"Ca": {"Vzz_1e21_V_per_m2": -1.3, "asymmetry": 0.0, "Vzz_axis": "along c", "isotope": "43Ca", "quadrupole_coupling_size_MHz": 1.28, "highest_NQR_line_MHz": 0.274}, "Y1": {"Vzz_1e21_V_per_m2": -1.6, "asymmetry": 0.0}, "Y2": {"Vzz_1e21_V_per_m2": 2.8, "asymmetry": 0.0}, "Ru": {"Vzz_1e21_V_per_m2": 2.66, "asymmetry": 0.0, "isotope": "101Ru", "quadrupole_coupling_size_MHz": 29.6, "highest_NQR_line_MHz": 8.87}}}, "structure": {"cell": {"a": 3.44, "c": 12.872}, "sites": [["Ca", "1a", 0, 0, 0], ["Y", "1d", 0.5, 0.5, 0.5], ["Y", "2h", 0.5, 0.5, 0.243], ["Ru", "2g", 0, 0, 0.3627]], "relaxed_in": "r²SCAN", "starting_structure": "a calculated one from the Alexandria database"}, "ground_state": {"method": "r²SCAN", "program": "dft", "energy_above_hull_meV_per_atom": 25, "magnetic_order": "none"}, "notes_on_the_results": {"notes": ["At Y1, Y2 and Ru, a coarser mesh of k-points may change the gradient by up to a quarter, or by 0.04 × 10²¹ V/m² where it is small."]}, "run_times": {"this_property": ["r²SCAN single point with electric field gradients (6 atoms, 2,592 k-points): 11 s on 16 vCPUs (AMD EPYC).", "r²SCAN single point with electric field gradients (6 atoms, 1,200 k-points): 19 s on 4 vCPUs (AMD EPYC).", "Together these used 4.2 vCPU-minutes."]}}